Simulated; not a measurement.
{"formula": "Mn3B4", "space_group": "Immm", "property": "magnetocrystalline anisotropy and orbital moments", "method": {"name": "r²SCAN with spin–orbit coupling, in the projected form, by second variation, summed by tetrahedra", "program": "dft", "known_error": "On 20 ferromagnetic metals in our tests, given their measured structures and orders, it had the measured easy direction for 16 and the anisotropy constant within a factor of two for 10, but another order can reverse its sign. r²SCAN has no unique form for spins that can tilt. On 60 random magnets with small cells, in the DFT code but with smearing, older PAW data and coarser k-meshes, the spin–orbit part in its multicollinear form, which we trust less, differed from the projected form's by a median of 21%, and had the other sign for 6. In the projected form, second variation came within 10% of self-consistent runs for 56 of the 58 of those that had both."}, "notes": ["The anisotropy field is 2K/M, the magnetic hardness is √(K/μ₀M²), and the bound on the energy product is for a coercivity as large as that field.", "The anisotropy is for 0 K, and includes the dipolar energy. We haven't tested the orbital moments against measurements.", "An element's sites are numbered as they come in the structure.", "The remaining notes are on the crystal's structure and ground state.", "r²SCAN can give a metal moments that are too large, or that the real one lacks, and can choose the wrong order."], "structure": {"cell": {"a": 2.943, "b": 3.002, "c": 12.874}, "sites": [["Mn", "2a", 0, 0, 0], ["Mn", "4j", 0.5, 0, 0.1873], ["B", "4i", 0, 0, 0.4334], ["B", "4j", 0.5, 0, 0.3585]], "relaxed_in": "r²SCAN", "starting_structure": "a measured one from the Crystallography Open Database"}, "values": {"anisotropy_constant_MJ_per_m3": 0.26, "anisotropy_energy_meV_per_magnetic_atom": 0.031, "easy_axis": "a", "hard_axis": "b", "direction_is_clear_of_the_k_point_error": true, "anisotropy_field_T": 0.46, "magnetic_hardness_parameter": 0.4, "bound_on_the_energy_product_kJ_per_m3": 359, "spin_magnetisation_T": 1.44, "orbital_moments_μB": {"spins along a": {"Mn1": 0.011, "Mn2": 0.018, "B1": -0.002}, "spins along c": {"Mn1": 0.007, "Mn2": 0.017, "B1": -0.002}}}, "ground_state": {"method": "r²SCAN", "program": "dft", "energy_above_hull_meV_per_atom": 20, "magnetic_order": "ferromagnetic"}, "notes_on_the_results": {"notes": ["Spin–orbit coupling is added to the collinear state by second variation. In r²SCAN the spin moments within atomic spheres are Mn1 2.45, Mn2 2.34, B1 −0.04, B2 −0.09 μB.", "The easiest direction is a. Spins along c cost 0.0313 meV per magnetic atom more, and along b, the hardest, 0.1777. The barrier between the first two is K = 0.265 MJ/m³, to within about 0.017 from the k-points and how they are summed.", "In meV per magnetic atom, the energy along c less that along a is made of +0.0289 from spin–orbit coupling in second variation with smearing, −0.0004 from removing the smearing and +0.0029 from the dipolar fields between the atoms (without a sample's shape). Half the change in each element's spin–orbit energy is Mn +0.0277, B +0.0004. That splits what two elements cause together equally between them, and would add up to the first part if second order were exact.", "Orbital moments are means over a site's atoms, projected on orthogonalised (Löwdin) atomic orbitals, in second variation, and positive where parallel to the atom's spin.", "The dipolar part is summed over the spin density of the run without spin–orbit coupling. It leaves out each atom's field on itself, taking an atom to be all the points that lie nearest to it. With touching spheres as the atoms, it would be +0.0032 meV per magnetic atom, in place of +0.0029.", "In its projected form, r²SCAN sees the spin density only along the direction that is being tested, so a tilt of the spins away from that direction has no exchange field.", "The finest k-mesh has 5,400 points. The directions' energies are summed on it by tetrahedra, which have no smearing but converge more slowly with the k-mesh. The density, the spin and orbital moments and the elements' shares have a Gaussian smearing of 0.1 eV. The PAW data and the cutoff, of 528 eV, are the defaults of the DFT code."]}, "run_times": {"this_property": ["r²SCAN single point (7 atoms, 675 k-points, spin-polarised): 12 s on 4 vCPUs (Intel Xeon).", "NumPy and SciPy, dipolar sum over the spin density: 3 s on 4 vCPUs (Intel Xeon).", "r²SCAN single point with force-theorem magnetic anisotropy, continued from the converged state (7 atoms, 675 k-points, 5,400-point k-mesh for the non-self-consistent bands, spin-polarised): 1.9 min on 4 vCPUs (Intel Xeon).", "Together these used 8.5 vCPU-minutes."]}}